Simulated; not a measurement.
{"formula": "Y6RuIn3", "space_group": "P2_1/m", "property": "Mössbauer parameters", "of": {"nucleus": "99Ru"}, "method": {"name": "r²SCAN", "program": "dft", "known_error": "In our tests its isomer shifts missed 11 measured ones by 0.06 mm/s on average, of a range of 1.9."}, "notes": ["The parameters are for atoms at rest. Velocities are for the γ ray of 89.4 keV. The coupling is eQVzz, for the excited level's tabulated quadrupole moment Q of +231 mb (Stone, IAEA, INDC(NDS)-0833, 2021).", "The hyperfine field rests on the calculated magnetic order, leaves out its orbital and dipolar parts, which can be as large, and isn't given as a value. In our tests on two oxides, with parallel spins, it was 0.9 and 2.9 times the measured one.", "The isomer shift is against Ru metal, from the density at the nucleus by a straight line that is fitted to the measured shifts of 11 sites. Four of those are complex ions, which we calculated in salts of our own choice. We haven't compared this nucleus's calculated couplings with measured ones.", "Spin–orbit coupling is left out, which can move the gradients at and beside In. In our tests it moved some heavy elements' by next to nothing, and Bi's in Bi₂Se₃ by over half.", "The gradients are those of the magnetic state, whose order, uneven filling of the orbitals or slight distortion can give a site a gradient or an asymmetry that the structure's symmetry forbids."], "caution": "The crystal's structure or ground state is in some doubt; see the notes after the results.", "structure": {"cell": {"a": 9.192, "b": 5.31, "c": 11.37, "beta": 108.02}, "sites": [["Y", "2e", 0.0402, 0.25, 0.4152], ["Y", "2e", 0.2809, 0.25, 0.0006], ["Y", "2e", 0.3744, 0.25, 0.342], ["Y", "2e", 0.3937, 0.25, 0.6491], ["Y", "2e", 0.6495, 0.25, 0.1699], ["Y", "2e", 0.8113, 0.25, 0.8355], ["Ru", "2e", 0.5392, 0.25, 0.9064], ["In", "2e", 0.0925, 0.25, 0.7166], ["In", "2e", 0.7238, 0.25, 0.5252], ["In", "2e", 0.9899, 0.25, 0.1213]], "relaxed_in": "r²SCAN", "starting_structure": "a calculated one from the Alexandria database"}, "values": {"sites": {"Ru": {"isomer_shift_mm_per_s": -0.04, "quadrupole_coupling_mm_per_s": -0.6, "Vzz_1e21_V_per_m2": -7.74, "asymmetry": 0.32, "Vzz_axis": "along b", "contact_hyperfine_field_T": null}}}, "ground_state": {"method": "r²SCAN", "program": "dft", "energy_above_hull_meV_per_atom": 73, "magnetic_order": "antiferromagnetic", "kind_of_order_is_decided_in_this_method": false}, "notes_on_the_results": {"notes": ["At Ru the calculation gives a contact hyperfine field of size 1.3 T.", "By Löwdin's projections, Ru's d orbitals hold 7.48 electrons, and dxy + dx²−y² − (dxz + dyz)/2 − dz² is +0.02, with z along the axis of Vzz. These counts move charge from anions to cations, so they compare only between sites with like neighbours, and to about 0.03 electron. A positive imbalance makes Vzz more positive, but uneven p orbitals, which aren't counted, often outweigh it.", "The remaining notes are on the crystal's structure and ground state.", "The magnetic order is undecided, since the lowest states are too close to rank with confidence. DFT often gives a metal weak moments that the real one lacks, so this one's may not be real."]}, "run_times": {"this_property": ["r²SCAN single point with electric field gradients, 2 runs (40 atoms, spin-polarised): 6.9 min (56 k-points) and 12 min (100 k-points) on 16 vCPUs (Intel Xeon).", "r²SCAN single point (40 atoms, 96 k-points, spin-polarised): 7.5 min on 16 vCPUs (AMD EPYC).", "Together these used 7.1 vCPU-hours."]}}